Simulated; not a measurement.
{"formula": "HgZn2O3", "space_group": "Fdd2", "property": "band gap", "method": {"name": "HSE06, without phonons or spin–orbit coupling, but for the values that name the coupling", "program": "dft", "known_error": "In our tests on 31 oxides and halides of Zn, Cd, Ga, In, Ge, Sn or Sb, HSE06's gap was nearly always narrower than the measured one, by 0.55 eV on average."}, "notes": ["The change that spin–orbit coupling makes to the gap is from HSE06 made self-consistent with it."], "caution": "The crystal's structure or ground state is in some doubt; see the notes after the results.", "values": {"band_gap_eV": 0.89, "gap_type": "direct", "valence_top_at": "Γ", "conduction_bottom_at": "Γ", "least_direct_gap_eV": 0.89, "band_gap_with_spin_orbit_eV": 0.85, "least_direct_gap_with_spin_orbit_eV": 0.85}, "structure": {"cell": {"a": 6.769, "b": 20.435, "c": 9.324}, "sites": [["Hg", "16b", 0.0091, 0.1715, 0], ["Zn", "8a", 0, 0, 0.4919], ["Zn", "8a", 0, 0, 0.9938], ["Zn", "16b", 0.0004, 0.3364, 0.9938], ["O", "16b", 0.0016, 0.2636, 0.1336], ["O", "16b", 0.0232, 0.4235, 0.6169], ["O", "16b", 0.0276, 0.0816, 0.6054]], "relaxed_in": "r²SCAN", "starting_structure": "a calculated one from the Alexandria database"}, "ground_state": {"method": "r²SCAN", "program": "dft", "energy_above_hull_meV_per_atom": 82, "band_gap_eV": 0.0, "band_gap_with_spin_orbit_eV": 0.0, "magnetic_order": "none"}, "notes_on_the_results": {"notes": ["The structure was relaxed as a metal's, since r²SCAN leaves it no gap.", "The remaining notes are on the crystal's structure and ground state.", "The ground state's bands, in r²SCAN, touch or overlap only slightly, and that functional can close a real gap."]}, "run_times": {"this_property": ["HSE06 single point with band energies, 6 runs (24 atoms): from 48 s (15 k-points, bands at 3 k-points) to 1.9 min (63 k-points, bands at 4 k-points) on 16 vCPUs (AMD EPYC), summing to 7.8 min.", "HSE06+SOC single point with band energies, 2 runs (24 atoms, 32 k-points): 9.4 min (bands at 1 k-point) and 12 min (bands at 4 k-points) on 16 vCPUs (AMD EPYC).", "Together these used 7.8 vCPU-hours."]}}